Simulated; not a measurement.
{"formula": "CuTaPS5", "space_group": "P-1", "property": "band gap", "method": {"name": "HSE06, without phonons or spin–orbit coupling, but for the values that name the coupling", "program": "dft", "known_error": "In our tests on nine compounds of Cu with an early transition metal, HSE06 was usually too wide, by 0.3 eV on average, and in two such oxides of Ag it was within 0.25."}, "notes": ["The change that spin–orbit coupling makes to the gap is from HSE06 made self-consistent with it.", "Coordinates of k are in the reciprocal axes of the conventional cell."], "values": {"band_gap_eV": 1.06, "gap_type": "direct", "valence_top_at": "zone-boundary point k = (0, 0.5, 0.5)", "conduction_bottom_at": "zone-boundary point k = (0, 0.5, 0.5)", "least_direct_gap_eV": 1.06, "band_gap_with_spin_orbit_eV": 1.05, "least_direct_gap_with_spin_orbit_eV": 1.05}, "structure": {"cell": {"a": 6.925, "b": 6.934, "c": 14.774, "alpha": 77.99, "beta": 89.87, "gamma": 76.86}, "sites": [["Cu", "2i", 0.038, 0.3345, 0.3678], ["Cu", "2i", 0.4472, 0.7364, 0.8531], ["Ta", "2i", 0.2022, 0.5003, 0.4999], ["Ta", "2i", 0.2971, 0.5014, 0.9998], ["P", "2i", 0.0627, 0.223, 0.1515], ["P", "2i", 0.4648, 0.6536, 0.6417], ["S", "2i", 0.0081, 0.4656, 0.8864], ["S", "2i", 0.0671, 0.2069, 0.5253], ["S", "2i", 0.0918, 0.0884, 0.2839], ["S", "2i", 0.1541, 0.8619, 0.9219], ["S", "2i", 0.2547, 0.5475, 0.3305], ["S", "2i", 0.2753, 0.4517, 0.6696], ["S", "2i", 0.3183, 0.1413, 0.0767], ["S", "2i", 0.4146, 0.8847, 0.7035], ["S", "2i", 0.4419, 0.7535, 0.5009], ["S", "2i", 0.4752, 0.6095, 0.111]], "relaxed_in": "r²SCAN+rVV10", "starting_structure": "a guess, made by putting other elements into another crystal's structure, and relaxing or resizing it with learned potentials"}, "ground_state": {"method": "r²SCAN+rVV10", "program": "dft", "energy_above_hull_meV_per_atom": 13, "band_gap_eV": 0.44, "band_gap_with_spin_orbit_eV": 0.44, "magnetic_order": "none"}, "notes_on_the_results": {"notes": ["The valence bands are as high at the zone-boundary point k = (0, 0.5, 0), to within 0.01 eV."]}, "run_times": {"this_property": ["HSE06 single point with band energies (32 atoms, 18 k-points, bands at 6 k-points): 41 s on 32 vCPUs (AMD EPYC).", "HSE06 single point with band energies (32 atoms, 9 k-points, bands at 2 k-points): 35 s on 16 vCPUs (AMD EPYC).", "HSE06+SOC single point with band energies (32 atoms, 9 k-points, bands at 2 k-points): 2.3 min on 32 vCPUs (AMD EPYC).", "Together these used 1.8 vCPU-hours."]}}